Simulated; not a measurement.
{"material": "monolayer α-In₂Se₃ (tetrahedral In down) on Rh(111)", "family": "contacts to monolayer semiconductors", "design": {"channel": "tetra-down-In2Se3", "contact": "Rh", "face": null}, "system": "monolayer α-In₂Se₃ (tetrahedral In down) on Rh(111)", "channel": "α-In₂Se₃ (tetrahedral In down)", "contact": "Rh", "contact_structure": "fcc", "contact_face": "(111)", "method": "One unstrained sheet on a slab of the contact, relaxed in r²SCAN+rVV10 by our DFT code, with 0.1 eV of Gaussian smearing, from a structure that the learned potential PET-MAD had chosen and relaxed. The free sheet's HSE06 band edges, with spin–orbit shifts from r²SCAN in VASP, are placed by the electrostatic potential at the sheet's innermost atoms. The values are the cells' weighted mean.", "check_against_measurements": {"summary": "Against published spectra of 18 monolayers on clean conductors (such as those of Bruix et al.), hole barriers were 0.20 eV off (root mean square, and 0.64 at worst), and the change from one channel to another 0.13 eV off, while three monolayer transistors' electron barriers (Xing et al. and Liu et al.) were 0.16 to 0.63 eV under the calculated ones. The change from one contact to another is much less sure: in those spectra it was 0.23 eV off, no better than predicting no change (0.20), and in devices, mostly of thicker flakes that were calculated as one sheet, it was 0.34 eV off against 0.42, a gain that rests on one laboratory's series, with only 5 of 14 large calculated changes measured at half their size or more. One more measured contact gave no result, as its relaxation didn't settle. A later comparison, with one spectrum each of MoSSe, WSSe, PtTe₂, phosphorene, arsenene and PbI₂ (such as that of Sakano et al.), was worse: their hole barriers were 0.38 eV off (0.73 for phosphorene), and a change of channel 0.41 eV, against 0.73 for predicting none. Beyond those, only the dichalcogenides of Mo and W, PtSe₂, InSe and GaSe were compared. The other properties, the metallic compounds and most of the other contacts weren't.", "properties": {"electron barrier": {"bar": "missed, with an error of 0.23 eV in a change of contact in spectra, against 0.20 for predicting no change, though it met the bar in devices and, over all the spectra, for a change of channel", "least_change_taken_as_resolved": "0.45 eV"}, "hole barrier": {"bar": "missed, with an error of 0.23 eV in a change of contact in spectra, against 0.20 for predicting no change, though it met the bar in devices and, over all the spectra, for a change of channel", "least_change_taken_as_resolved": "0.45 eV"}}, "failed": {"a barrier's change between two contacts, against spectra": "an error in a change of 0.23 eV, against a bar of 0.40 and 0.20 for predicting no change, though it beat that against devices"}}, "limits": "This is an ideal, clean and static contact to an undoped sheet, unlike a metal that is evaporated straight onto one. The free sheet's edges are moved rigidly, which leaves out the contact's screening of the gap and the mixing of their states. Barriers read from transistors can be far lower. Only pure Fe, Co and Ni have spin, and no charge density wave is looked for, though a contact's free top layer can relax into one. The sheet can shift one thin slab's work function by up to about 0.3 eV.", "notes": ["its edges are moved with the potential at its middle, so once carriers enter a band that lies on one side, the barriers can be off by about 0.3 eV"], "caution": "Some of these results are doubtful; see the notes after them.", "definitions": "The electron barrier is the sheet's conduction edge less the Fermi level, and the hole barrier the Fermi level less its valence edge. The spacing is between the two facing planes of atoms. The work of separation parts the two without letting either relax.", "free_sheet": {"structure": "α", "lattice_A": [4.028, 4.028], "ionisation_energy_eV": 5.498, "electron_affinity_eV": 3.96}, "values": {"electron_barrier_eV": 0.54, "hole_barrier_eV": 0.998, "work_function_of_slab_underside_eV": 5.229, "vacuum_level_change_on_adding_sheet_eV": 0.639, "rigid_work_of_separation_J_per_m2": 1.215, "spacing_between_outer_planes_A": 2.235}, "cells": [{"contact_thickness": "4 planes", "contact_strains": [0.0027, 0.0027], "area_A2": 56.2, "weight": 0.5, "values": {"electron_barrier_eV": 0.54, "hole_barrier_eV": 0.997, "work_function_of_slab_underside_eV": 5.208, "vacuum_level_change_on_adding_sheet_eV": 0.661, "rigid_work_of_separation_J_per_m2": 1.209, "spacing_between_outer_planes_A": 2.23}, "largest_force_eV_per_A": 0.019, "structure_from_learned_potential": {"cell_A": [[8.056, 0.0, 0.0], [-4.028, 6.976, 0.0], [0.0, 0.0, 29.613]], "symbols": ["Se", "In", "Se", "In", "Se", "Se", "In", "Se", "In", "Se", "Se", "In", "Se", "In", "Se", "Se", "In", "Se", "In", "Se", "Rh", "Rh", "Rh", "Rh", "Rh", "Rh", "Rh", "Rh", "Rh", "Rh", "Rh", "Rh", "Rh", "Rh", "Rh", "Rh", "Rh", "Rh", "Rh", "Rh", "Rh", "Rh", "Rh", "Rh", "Rh", "Rh", "Rh", "Rh", "Rh", "Rh", "Rh", "Rh", "Rh", "Rh", "Rh", "Rh"], "positions_A": [[2.738, 4.58, 15.917], [2.743, 6.971, 17.098], [2.753, 6.902, 19.626], [4.766, 5.733, 21.3], [2.751, 4.567, 22.607], [0.715, 8.058, 15.656], [0.793, 10.356, 17.083], [0.74, 10.383, 19.61], [2.75, 9.219, 21.296], [0.732, 8.056, 22.609], [6.766, 4.591, 15.639], [6.775, 6.888, 17.046], [6.777, 6.899, 19.574], [8.789, 5.732, 21.3], [6.777, 4.572, 22.608], [4.776, 8.054, 15.652], [4.687, 10.354, 17.091], [4.762, 10.381, 19.618], [6.777, 9.216, 21.3], [4.768, 8.055, 22.613], [5.38, 0.005, 13.489], [4.041, 2.326, 13.496], [2.69, 0.005, 13.444], [2.696, 4.651, 13.525], [1.344, 2.329, 13.496], [0.0, 0.005, 13.493], [0.009, 4.654, 13.489], [6.719, 2.332, 13.461], [5.38, 4.653, 13.496], [2.685, 6.201, 11.312], [5.37, 1.55, 11.312], [0.0, 6.201, 11.312], [4.028, 3.876, 11.312], [2.685, 1.55, 11.312], [-2.685, 6.201, 11.312], [1.343, 3.876, 11.312], [0.0, 1.55, 11.312], [-1.343, 3.876, 11.312], [4.028, 5.426, 9.151], [6.713, 0.775, 9.151], [1.343, 5.426, 9.151], [5.37, 3.101, 9.151], [4.028, 0.775, 9.151], [-1.343, 5.426, 9.151], [2.685, 3.101, 9.151], [1.343, 0.775, 9.151], [0.0, 3.101, 9.151], [-2.685, 4.651, 7.0], [-4.028, 6.976, 7.0], [2.685, 4.651, 7.0], [-1.343, 2.326, 7.0], [1.343, 6.976, 7.0], [0.0, 4.651, 7.0], [4.028, 2.326, 7.0], [-1.343, 6.976, 7.0], [1.343, 2.326, 7.0]]}, "structure_after_dft": {"cell_A": [[8.056, 0.0, 0.0], [-4.028, 6.976, 0.0], [0.0, 0.0, 29.613]], "symbols": ["Se", "In", "Se", "In", "Se", "Se", "In", "Se", "In", "Se", "Se", "In", "Se", "In", "Se", "Se", "In", "Se", "In", "Se", "Rh", "Rh", "Rh", "Rh", "Rh", "Rh", "Rh", "Rh", "Rh", "Rh", "Rh", "Rh", "Rh", "Rh", "Rh", "Rh", "Rh", "Rh", "Rh", "Rh", "Rh", "Rh", "Rh", "Rh", "Rh", "Rh", "Rh", "Rh", "Rh", "Rh", "Rh", "Rh", "Rh", "Rh", "Rh", "Rh"], "positions_A": [[2.689, 4.651, 15.915], [2.731, 7.061, 17.114], [2.752, 6.883, 19.646], [4.769, 5.72, 21.309], [2.748, 4.564, 22.624], [0.689, 8.109, 15.641], [0.73, 10.413, 17.102], [0.745, 10.369, 19.635], [2.762, 9.198, 21.312], [0.73, 8.048, 22.624], [6.737, 4.6, 15.635], [6.778, 6.903, 17.042], [6.774, 6.892, 19.576], [8.785, 5.726, 21.31], [6.777, 4.56, 22.622], [4.79, 8.074, 15.633], [4.664, 10.373, 17.107], [4.764, 10.373, 19.642], [6.781, 9.213, 21.308], [4.782, 8.04, 22.63], [5.375, 0.002, 13.479], [4.029, 2.331, 13.484], [2.685, 0.002, 13.442], [2.689, 4.65, 13.504], [1.341, 2.335, 13.483], [-0.007, 0.0, 13.482], [0.003, 4.651, 13.477], [6.713, 2.327, 13.455], [5.369, 4.652, 13.482], [2.685, 6.201, 11.303], [5.37, 1.55, 11.303], [0.0, 6.201, 11.303], [4.028, 3.876, 11.303], [2.685, 1.55, 11.303], [-2.685, 6.201, 11.303], [1.343, 3.876, 11.303], [0.0, 1.55, 11.303], [-1.343, 3.876, 11.303], [4.028, 5.426, 9.153], [6.713, 0.775, 9.153], [1.343, 5.426, 9.153], [5.37, 3.101, 9.153], [4.028, 0.775, 9.153], [-1.343, 5.426, 9.153], [2.685, 3.101, 9.153], [1.343, 0.775, 9.153], [0.0, 3.101, 9.153], [-2.685, 4.651, 7.006], [-4.028, 6.976, 7.006], [2.685, 4.651, 7.006], [-1.343, 2.326, 7.006], [1.343, 6.976, 7.006], [0.0, 4.651, 7.006], [4.028, 2.326, 7.006], [-1.343, 6.976, 7.006], [1.343, 2.326, 7.006]]}}, {"contact_thickness": "5 planes", "contact_strains": [0.0027, 0.0027], "area_A2": 56.2, "weight": 0.5, "values": {"electron_barrier_eV": 0.539, "hole_barrier_eV": 0.999, "work_function_of_slab_underside_eV": 5.25, "vacuum_level_change_on_adding_sheet_eV": 0.617, "rigid_work_of_separation_J_per_m2": 1.22, "spacing_between_outer_planes_A": 2.239}, "largest_force_eV_per_A": 0.03, "structure_from_learned_potential": {"cell_A": [[8.056, 0.0, 0.0], [-4.028, 6.976, 0.0], [0.0, 0.0, 31.819]], "symbols": ["Se", "In", "Se", "In", "Se", "Se", "In", "Se", "In", "Se", "Se", "In", "Se", "In", "Se", "Se", "In", "Se", "In", "Se", "Rh", "Rh", "Rh", "Rh", "Rh", "Rh", "Rh", "Rh", "Rh", "Rh", "Rh", "Rh", "Rh", "Rh", "Rh", "Rh", "Rh", "Rh", "Rh", "Rh", "Rh", "Rh", "Rh", "Rh", "Rh", "Rh", "Rh", "Rh", "Rh", "Rh", "Rh", "Rh", "Rh", "Rh", "Rh", "Rh", "Rh", "Rh", "Rh", "Rh", "Rh", "Rh", "Rh", "Rh", "Rh"], "positions_A": [[-0.003, -0.0, 18.134], [0.01, 2.403, 19.301], [0.044, 2.361, 21.83], [2.06, 1.188, 23.502], [0.042, 0.023, 24.807], [-2.001, 3.504, 17.85], [-1.94, 5.792, 19.304], [-1.964, 5.838, 21.832], [0.047, 4.677, 23.516], [-1.976, 3.51, 24.819], [4.036, 0.031, 17.851], [4.055, 2.344, 19.238], [4.073, 2.353, 21.767], [6.082, 1.192, 23.503], [4.071, 0.035, 24.818], [2.041, 3.482, 17.85], [1.938, 5.771, 19.305], [2.049, 5.838, 21.831], [4.072, 4.669, 23.502], [2.066, 3.506, 24.817], [5.371, -0.002, 15.691], [4.028, 2.326, 15.64], [2.685, -0.002, 15.693], [2.683, 4.654, 15.692], [1.339, 2.328, 15.692], [0.001, 0.003, 15.736], [0.001, 4.652, 15.656], [6.717, 2.329, 15.69], [5.375, 4.654, 15.691], [2.685, 6.201, 13.521], [5.37, 1.55, 13.521], [0.0, 6.201, 13.521], [4.028, 3.876, 13.521], [2.685, 1.55, 13.521], [-2.685, 6.201, 13.521], [1.343, 3.876, 13.521], [0.0, 1.55, 13.521], [-1.343, 3.876, 13.521], [4.028, 5.426, 11.328], [6.713, 0.775, 11.328], [1.343, 5.426, 11.328], [5.37, 3.101, 11.328], [4.028, 0.775, 11.328], [-1.343, 5.426, 11.328], [2.685, 3.101, 11.328], [1.343, 0.775, 11.328], [0.0, 3.101, 11.328], [-2.685, 4.651, 9.144], [-4.028, 6.976, 9.144], [2.685, 4.651, 9.144], [-1.343, 2.326, 9.144], [1.343, 6.976, 9.144], [0.0, 4.651, 9.144], [4.028, 2.326, 9.144], [-1.343, 6.976, 9.144], [1.343, 2.326, 9.144], [-1.343, 3.876, 7.0], [-2.685, 6.201, 7.0], [4.028, 3.876, 7.0], [0.0, 1.55, 7.0], [2.685, 6.201, 7.0], [1.343, 3.876, 7.0], [5.37, 1.55, 7.0], [0.0, 6.201, 7.0], [2.685, 1.55, 7.0]]}, "structure_after_dft": {"cell_A": [[8.056, 0.0, 0.0], [-4.028, 6.976, 0.0], [0.0, 0.0, 31.819]], "symbols": ["Se", "In", "Se", "In", "Se", "Se", "In", "Se", "In", "Se", "Se", "In", "Se", "In", "Se", "Se", "In", "Se", "In", "Se", "Rh", "Rh", "Rh", "Rh", "Rh", "Rh", "Rh", "Rh", "Rh", "Rh", "Rh", "Rh", "Rh", "Rh", "Rh", "Rh", "Rh", "Rh", "Rh", "Rh", "Rh", "Rh", "Rh", "Rh", "Rh", "Rh", "Rh", "Rh", "Rh", "Rh", "Rh", "Rh", "Rh", "Rh", "Rh", "Rh", "Rh", "Rh", "Rh", "Rh", "Rh", "Rh", "Rh", "Rh", "Rh"], "positions_A": [[0.001, 0.002, 18.118], [0.015, 2.408, 19.304], [0.047, 2.355, 21.837], [2.064, 1.192, 23.511], [0.046, 0.027, 24.823], [-2.009, 3.495, 17.84], [-1.935, 5.792, 19.304], [-1.966, 5.84, 21.836], [0.052, 4.682, 23.505], [-1.968, 3.515, 24.825], [4.039, 0.044, 17.84], [4.054, 2.346, 19.25], [4.071, 2.351, 21.784], [6.085, 1.194, 23.512], [4.074, 0.034, 24.827], [2.051, 3.48, 17.84], [1.942, 5.774, 19.308], [2.061, 5.842, 21.84], [4.076, 4.673, 23.511], [2.066, 3.512, 24.827], [5.377, -0.006, 15.675], [4.028, 2.326, 15.62], [2.679, -0.006, 15.676], [2.683, 4.66, 15.675], [1.334, 2.323, 15.676], [0.001, 0.001, 15.711], [-0.0, 4.651, 15.65], [6.72, 2.324, 15.675], [5.372, 4.658, 15.674], [2.685, 6.201, 13.51], [5.37, 1.55, 13.51], [0.0, 6.201, 13.51], [4.028, 3.876, 13.51], [2.685, 1.55, 13.51], [-2.685, 6.201, 13.51], [1.343, 3.876, 13.51], [0.0, 1.55, 13.51], [-1.343, 3.876, 13.51], [4.028, 5.426, 11.325], [6.713, 0.775, 11.325], [1.343, 5.426, 11.325], [5.37, 3.101, 11.325], [4.028, 0.775, 11.325], [-1.343, 5.426, 11.325], [2.685, 3.101, 11.325], [1.343, 0.775, 11.325], [0.0, 3.101, 11.325], [-2.685, 4.651, 9.154], [-4.028, 6.976, 9.154], [2.685, 4.651, 9.154], [-1.343, 2.326, 9.154], [1.343, 6.976, 9.154], [0.0, 4.651, 9.154], [4.028, 2.326, 9.154], [-1.343, 6.976, 9.154], [1.343, 2.326, 9.154], [-1.343, 3.876, 7.008], [-2.685, 6.201, 7.008], [4.028, 3.876, 7.008], [0.0, 1.55, 7.008], [2.685, 6.201, 7.008], [1.343, 3.876, 7.008], [5.37, 1.55, 7.008], [0.0, 6.201, 7.008], [2.685, 1.55, 7.008]]}}], "notes_on_the_results": {"notes": ["the sheet is polar, so its ionisation energy and affinity are those of the side that faces the contact; on the free sheet's far side the vacuum level differs from that side's by +1.36 eV, in r²SCAN", "the sheet is chemically bound, by over 1 J/m², so mixed states may lie in its gap, and the barriers only say where the free sheet's edges would lie"]}, "run_times": ["starting structure from the learned potential PET-MAD, 2 runs (56 to 65 atoms): 51 to 75 s each on 16 vCPUs (AMD EPYC).", "r²SCAN+rVV10 relaxation in our DFT code, 2 runs (56 to 65 atoms): 332 to 546 s each on 16 vCPUs (AMD EPYC, Intel Xeon).", "r²SCAN+rVV10 single point in our DFT code, 2 runs (56 to 65 atoms): 206 to 391 s each on 16 vCPUs (AMD EPYC).", "r²SCAN+rVV10 single points on the whole and its two parts in our DFT code, 2 runs (56 to 65 atoms): 222 to 233 s each on 16 vCPUs (AMD EPYC)."]}